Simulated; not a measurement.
{"film": "amorphous In–Ga oxide (In:Ga = 1:5)", "defect": "one added H", "series": "Added H atoms in amorphous In–Ga oxide (In:Ga = 1:5), from site to site", "method": "Plane-wave PAW DFT in our DFT code, at the one k-point (¼, ¼, ¼) and at the film's own fixed lattice. r²SCAN found the structures, with the middle of a smooth cutoff at 330 eV in the searches and then at 540 eV. HSE06, DD-PBE0 and HISS are single points at those structures, at 510 eV. DD-PBE0 has 1/ε∞ = 0.298 of exact exchange, by the film's calculated ε∞, and HISS is a double range-separated hybrid. An even number of electrons was relaxed without spin, and then tested for a lower magnetic state in r²SCAN, but in the hybrids only at saddles with a narrow gap. \"HSE06, relaxed\" is no single point, but has each structure converged again in HSE06. At each charge DFT relaxed starting structures about the site, and for a full shell that stayed there a learned potential proposed more. The lowest form at the site was taken, which needn't be the lowest in the cell. Where hops were searched, it then settled, step by step, into any lower minimum that it reaches with its electrons kept, either over less than 0.2 eV or, if that minimum is no hop away, by a way no higher than its lowest hop. Values are for the settled form unless they say otherwise. H was searched throughout one sphere, of radius 3.5 Å about an O, so its forms lie at different places. At +1 it's a hydroxyl. At −1 it was searched as H⁻ on metal, and separately as a hydroxyl beside two electrons that metals trap within 4.2 Å of the H, and a level takes the lower of those in each method unless it says otherwise. That second search mostly began by drawing two metals together as the O between them made way. It had no learned potential, hops or settling, so how fast its form arises is unknown, and charge 0 wasn't started from it. A formation energy has the Fermi level at the conduction edge, counts O from ½O₂ and H from ½H₂ at rest, and has Kumagai and Oba's correction for a charge's images. A level (q/q′) is the Fermi level at which those charges tie. Levels are counted from the same method's conduction edge in the perfect cell, with its atoms at rest, so a negative one is in the gap and a positive one in the band. That edge is at Γ, from a 2×2×2 mesh. Electrons that spread over more than a quarter of the atoms are the band's, and give no value. Atoms' shares and charges, lengths and harmonic wavenumbers are r²SCAN's. A free energy adds the ideal gas and three modes for each atom that comes or goes, and no other change in the film's vibrations or edges. To see whether the glass itself had relaxed, each full shell's form was undone, with any missing O put back in the best of up to 25 holes. A form one hop away wasn't, and may include such a gain. It's the end of one of the lowest few hops, and others may end lower. In, Ga and Zn count as bonded to O within 2.65, 2.35 and 2.5 Å, and to H within 2.45, 2.2 and 2.25. A bond to O is broken or made if it passes that by 0.15 Å on both sides. Coordinates are in Å from the O, the vacant site, the H or the middle of two H.", "film's_making": "The film is modelled by 8 cubic, periodic and stoichiometric cells of 180 atoms, with no surface and no hydrogen of their own. A learned potential cooled each from a melt, at 10 K/ps from 1,900 to 700 K, at no pressure. r²SCAN relaxed the cells to zero pressure, though a cube keeps a shear stress of about 1 GPa, and aged them: it put a vacancy (neutral, and +2) or a proton at each O, or a hydride beside each metal atom, relaxed, undid that and relaxed again, and kept any form that was over 0.04 eV lower with no O–O or metal–metal bond. A wider search can still find lower ones. A sputtered or ALD film isn't made so, and its structure may differ.", "known_errors": "At 34 sites r²SCAN's search was repeated with twice the effort and another seed. Of their 60 forms, 49 kept their energy within 0.05 eV. Seven came out lower, by up to 0.4 eV (about 30% of r²SCAN's gap), and four higher, by up to 0.75. Forms in five compositions were relaxed again in cells eight times as large, in r²SCAN at the lower cutoff and with no new search. Some bare vacancies then gave their electrons to the band, and fell by 0.4 to 1.5 eV (30% of r²SCAN's gap or more), so the small cell can hold forms that a film wouldn't. They were all three neutral ones whose filled level lay within 0.3 eV of the conduction edge, three of 13 from there to 0.7, and seven of nine at +1 within 0.6, but none of 13 deeper forms. With electrons kept at the defect, 39 levels moved by 0.05 eV (root mean square; 4% of that gap), and 81 formation energies by 0.06, but 20 others, in which more than five atoms move over 0.5 Å, by 0.18 (15%). At the same structures, 16 r²SCAN levels differed in VASP by 0.04 eV, and 40 formation energies by 0.07 (root mean squares; 3 and 5% of the gap). From each method's conduction edge, 29 levels lay on average 0.57 eV higher in r²SCAN than in the RPA with G₀W₀'s edge, and 0.40 higher in HSE06 (19 and 14% of G₀W₀'s gap). DD-PBE0's and HISS's differed from the RPA's by 2 and 5% of it (root mean squares), though their gaps are 17% wider. Those tests were made before the hydroxyl was searched at −1. With about twice the starts its energy stayed within 0.05 eV at 17 of 24 sites, fell at six, by up to 0.3 eV (about 25% of r²SCAN's gap), and rose at one, by 0.4. A site then also starts from the whole cell's other minima, which lowered about one in eight, by a median of 0.3 eV and up to 1.2. Others may be missed by as much. In cells eight times as large, 20 forms with two electrons trapped beside one H were relaxed again too. Five of the nine whose filled level lay over r²SCAN's conduction edge or within 0.3 eV of it gave them to the band, but none of 11 deeper ones. With their electrons kept, their levels moved by 0.05 eV (root mean square; 3% of r²SCAN's gap). With the hydroxyl, 13 r²SCAN levels differed in VASP by 0.02 eV (2% of the gap), and 11 lay on average 0.57 eV over the RPA's, HSE06's 0.36 over, DD-PBE0's 0.04 under and HISS's 0.06 over (19, 12, 1 and 2% of G₀W₀'s gap). The correction for images puts its whole charge at the H, which by a model of two point charges lowers its level by about 0.02 eV.", "lab_check": "We found no measured thermodynamic level or formation energy of this defect in an amorphous film, so those and their trends with composition are unchecked. r²SCAN and HSE06 make H a shallow donor in crystalline ZnO, In₂O₃ and β-Ga₂O₃, as H or muonium is observed to be, while DD-PBE0 and HISS put its (+1/−1) level 0.3 eV under β-Ga₂O₃'s conduction edge. In dense amorphous InGaZnO₄ each method makes the lowest H⁺ stabler than the lowest H⁻ up to the conduction edge, in all eight cells, and in HSE06 no neutral atom was stable at any of 58 sites, as measured carriers and muons imply. A hydroxyl beside two trapped electrons, which was searched after that check, is stabler than the cell's lowest H⁺ at the edge in one of them in DD-PBE0 and HISS, and in none in r²SCAN or HSE06. With no bar set, H⁻'s filled level there (at the 50 or so sites where it stood out from the valence band) was on average 27% shallower in HSE06 than a measured state that grows with H but may be OH's, and 3 to 6% deeper in HISS and DD-PBE0. Five of hydrogen's harmonic wavenumbers in crystalline ZnO and In₂O₃ were 5.3% from measured ones in r²SCAN (root mean square, with the stretches' anharmonicity taken out), which just misses our bar of 5%. HSE06's gap of amorphous InGaZnO₄ is 21% under measured ones, and DD-PBE0's and HISS's are 8 to 9% over.", "cell": {"atoms": "In12 Ga60 O108", "side_Å": 12.98, "film's_density_g/cm³": 5.5}, "site": "cell 2, site 125, an O that was chosen at random, apart from its cell's others", "cell's_gap_eV": {"r²SCAN": 2.07, "HSE06": 3.18, "DD-PBE0": 4.38, "HISS": 4.22, "HSE06, relaxed": 3.21}, "calculated_static_permittivity_in_the_correction": 11.8, "charges": [{"charge": "+1", "starting_structures": "59, of which 14 went to another place or bonding", "hydrogen_is": "a hydroxyl", "hydrogen": [{"nearest_O_Å": 0.973, "next_O_Å": 2.0, "between_those_O_Å": 2.74, "nearest_O's_metals": "Ga at 1.88 Å (4 O), In at 2.14 Å (6 O)", "Bader_charge_e": 0.62}], "from_the_chosen_site_Å": 2.63, "film's_change": {"furthest_move": "Ga by 0.76 Å", "move_over_0.5_Å": "1 Ga", "bonds_broken": "2 Ga–O", "bonds_made": "1 Ga–O"}, "atoms_within_3.5_Å_xyz": "H 0.00 0.00 0.00; O -0.11 -0.75 0.61; O -1.23 0.77 -1.37; Ga 1.50 -1.33 1.37; Ga -1.73 -0.97 -1.70; O 2.55 -0.63 0.10; In -2.00 -1.09 1.54; Ga -2.23 1.85 -0.18; O -1.70 2.25 1.58; O -3.15 0.41 0.67; O -0.46 -1.90 -2.63; O -2.60 -1.98 -0.46; O 2.14 1.41 2.17", "H's_wavenumbers_cm⁻¹": [3599, 974, 669], "formation_energy_eV": {"r²SCAN": -0.24, "HSE06": -0.06, "DD-PBE0": 0.41, "HISS": 0.27, "HSE06, relaxed": -0.03}, "of_which_the_images'_correction_in_r²SCAN_eV": 0.12, "to_add_for_a_free_energy_eV": {"for its H, against 0.05 bar of H₂": {"100 °C": 0.44}}}, {"charge": "0", "searched_without": "any start from the hydroxyl beside trapped electrons, which with one electron may be a form too, and the lowest", "starting_structures": "2, of which 1 trapped their charge elsewhere in the film and 1 gave electrons to the conduction band", "no_form": "r²SCAN found none here, and the hybrids weren't tried."}, {"charge": "−1", "searched_as": "H⁻ on metal", "starting_structures": "45, of which 5 went to another place or bonding and 3 gave electrons to the conduction band", "hydrogen_is": "H on metal", "hydrogen": [{"nearest_O_Å": 2.428, "its_metals": "Ga at 1.74 Å (4 O), In at 1.95 Å (5 O)", "Bader_charge_e": -0.46}], "from_the_chosen_site_Å": 3.01, "film's_change": {"furthest_move": "O by 1.31 Å", "move_over_0.5_Å": "1 O", "bonds_broken": "1 In–O", "bonds_made": "1 Ga–O"}, "atoms_within_3.5_Å_xyz": "H 0.00 0.00 0.00; Ga 1.31 -1.14 -0.17; In -1.75 -0.83 0.27; O 0.24 -1.69 -1.72; O -0.61 -1.85 1.70; O 1.96 -0.93 1.70; O -1.54 2.47 0.30; O 2.67 -0.45 -1.17; O 2.37 1.64 0.92; O -1.09 0.93 -2.70; O -2.97 0.63 -0.56; Ga -1.13 -0.88 -2.76; O -2.25 0.13 2.27; Ga 1.92 0.71 2.48; Ga -2.03 2.02 -1.48; O 0.19 0.78 3.26; O 1.68 -2.94 0.32; Ga -2.05 1.98 2.01", "H's_wavenumbers_cm⁻¹": [1276, 1098, 818], "highest_filled_Kohn–Sham_level_with_over_8%_on_H,_where_near_or_over_the_valence_edge_eV": {"r²SCAN": -2.0, "HSE06": -2.94, "DD-PBE0": -4.08, "HISS": -3.81, "HSE06, relaxed": -2.96}, "formation_energy_eV": {"r²SCAN": 0.5, "HSE06": 0.37, "DD-PBE0": -0.12, "HISS": 0.06, "HSE06, relaxed": 0.34}, "of_which_the_images'_correction_in_r²SCAN_eV": 0.11, "to_add_for_a_free_energy_eV": {"for its H, against 0.05 bar of H₂": {"100 °C": 0.31, "250 °C": 0.44}}}, {"charge": "−1", "searched_as": "a hydroxyl beside two trapped electrons", "starting_structures": "93, of which 14 gave electrons to the conduction band, 20 went to another place or bonding and 2 trapped their charge elsewhere in the film", "hydrogen_is": "a hydroxyl", "hydrogen": [{"nearest_O_Å": 0.965, "next_O_Å": 2.31, "between_those_O_Å": 3.01, "nearest_O's_metals": "Ga at 1.94 Å (5 O), In at 2.18 Å (5 O)", "Bader_charge_e": 0.57}], "trapped_electrons": {"of_the_highest_filled_level": "In with 4 O has 22% (and gains 0.61 e), In with 5 O has 17% (and gains 0.48 e)", "closest_of_those_metals": "In–In at 2.77 Å, against 3.19 in the perfect film"}, "from_the_chosen_site_Å": 2.96, "film's_change": {"furthest_move": "O by 3.04 Å", "move_over_0.5_Å": "2 O", "bonds_broken": "2 In–O and 1 Ga–O", "bonds_made": "3 Ga–O"}, "atoms_within_3.5_Å_xyz": "H 0.00 0.00 0.00; O -0.10 -0.58 0.76; O -1.30 0.10 -1.91; Ga 1.25 -1.96 0.57; Ga -2.09 1.44 -0.90; O 0.20 -2.49 -1.01; O -2.03 1.54 0.95; In -2.07 -1.50 0.99; Ga -1.18 -1.72 -2.01; O 2.60 -1.23 -0.45; O 2.34 0.84 1.68; O -0.91 2.93 -0.91", "H's_wavenumbers_cm⁻¹": [3756, 948, 560], "trapped_electrons'_Kohn–Sham_level_eV": {"r²SCAN": -0.94, "HSE06": -1.61, "DD-PBE0": -2.64, "HISS": -2.18, "HSE06, relaxed": -1.67}, "formation_energy_eV": {"r²SCAN": 0.01, "HSE06": -0.24, "DD-PBE0": -0.71, "HISS": -0.45, "HSE06, relaxed": -0.28}, "of_which_the_images'_correction_in_r²SCAN_eV": 0.08, "to_add_for_a_free_energy_eV": {"for its H, against 0.05 bar of H₂": {"100 °C": 0.44}}, "relaxed_at_+1,_in_r²SCAN_at_the_lower_cutoff": {"over_the_form_given_at_+1_eV": 1.49, "film's_furthest_atom_from_its_first_place_Å": 3.08}}], "level_(+1/−1)_from_the_conduction_edge_eV": {"r²SCAN": 0.13, "HSE06": -0.09, "DD-PBE0": -0.56, "HISS": -0.36, "HSE06, relaxed": -0.12}, "that_level_with_each_form_at_−1_eV": {"searched as H⁻ on metal": {"r²SCAN": 0.37, "HSE06": 0.21, "DD-PBE0": -0.27, "HISS": -0.11, "HSE06, relaxed": 0.19}, "searched as a hydroxyl beside two trapped electrons": {"r²SCAN": 0.13, "HSE06": -0.09, "DD-PBE0": -0.56, "HISS": -0.36, "HSE06, relaxed": -0.12}}, "stable_charge_at_the_conduction_edge,_before_any_hop": {"r²SCAN": "+1", "HSE06": "−1", "DD-PBE0": "−1", "HISS": "−1", "HSE06, relaxed": "−1"}, "those_methods_agree_on_it": false, "notes": ["In the first form at −1, the film doesn't go back once the defect is undone, but in r²SCAN stays 0.30 eV over where it began.", "In the second form at −1, the film doesn't go back once the defect is undone, but in r²SCAN stays 2.22 eV over where it began."], "note_on_the_runs": "A run of rough relaxations has up to four, with the time of all and the steps of the longest.", "run_times": ["rough r²SCAN relaxations of a search, in our DFT code, 58 runs (180 to 181 atoms): 89 to 2,085 s each on 4 vCPUs (AMD EPYC, Intel Xeon).", "relaxations with a learned potential, and not DFT, 2 runs (181 atoms): 5 to 8 s each on one shared H100.", "r²SCAN relaxation and single point, in our DFT code, 6 runs (180 to 181 atoms): 174 to 526 s each on 8 vCPUs (AMD EPYC, Intel Xeon).", "single points in HSE06, DD-PBE0, HISS, with the search for lower states, in our DFT code, 4 runs (180 to 181 atoms): 41 to 66 s each on one H100.", "HSE06 relaxation and single point, in our DFT code, 4 runs (180 to 181 atoms): 23 to 37 s each on one H100.", "r²SCAN force constants by finite differences, in our DFT code, 3 runs (181 atoms): 415 to 665 s each on 8 vCPUs (AMD EPYC, Intel Xeon).", "the molecule H₂ in each method, in our DFT code (2 atoms): 52 s on one H200.", "single points in r²SCAN, HSE06, DD-PBE0, HISS, with the search for lower states, in our DFT code (180 atoms): 142 s on one H100.", "single points in HSE06, with the search for lower states, in our DFT code (180 atoms): 39 s on one H100."]}